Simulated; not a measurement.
{"material": "amorphous Sb₄₂Se₃₅Te₂₃", "family": "infrared chalcogenide glasses", "design": {"base": "Sb", "second": "Se", "second_percent": 35, "third": "Te", "third_percent": 23, "fourth": null, "fourth_percent": 0}, "nominal_atomic_percent": {"Sb": 42.0, "Se": 35.0, "Te": 23.0}, "method": "One cell of this glass, which learned potentials quenched from the melt and DFT then relaxed. One cell's values scatter about the glass's. The melts were cooled under a load, which was chosen to bring six trial glasses near their measured densities. So fast a quench leaves more disorder than a real glass has, and the composition may really crystallise or unmix. VASP then calculated the cells in r²SCAN+rVV10 at one k-point, without spin. A cell counts as relaxed if no force is over 0.15 eV/Å. A learned potential proposes how the ions follow a strain or a field, and directions in which it slides are pinned. That can leave one cell's modulus a fifth too high. The moduli are Voigt's averages, an upper bound. Neighbours are counted within 0.4 Å of the sum of their covalent radii but not across four-membered rings, and their means are over the atoms. The mean bond length averages each kind of bond's median. The formation energy is from the elements' crystals and molecules, whose runs had their own cutoff and k-meshes, with no correction. The electrons' responses are plain r²SCAN's. The spectrum is of independent electrons on a finer mesh, with the empty bands raised by HSE06's shift. Tauc's line is fitted where α is 100,000 to 400,000 per cm. The index is at 1550 nm, from that spectrum alone. The index leaves out the defects' absorption, below the Tauc gap or under 0.25 eV in r²SCAN. A nearly gapless cell's index can be a fifth from the others'.", "check_against_measurements": {"summary": "Against measurements on chalcogenide films and glasses, this method's mean error, and its root-mean-square error in a change, were: density 3% low and 4% (32 cases, and 1 with no value); Young's modulus 14% low and 20% (32 cases); index 7% high and 11% (18 cases); dielectric constant κ 4% high and 24% (8 cases, and 2 with no value); Tauc gap 22% low and 29% (27 cases). Over amorphous materials of all sorts, they were 1% high and 2% for 50 bond lengths, and 1% high and 13% for 53 coordination numbers. Between like materials the Tauc gap did no better than predicting no change. There were too few cases to judge dielectric constant κ. No formation energy or thermal conductivity was compared.", "properties": {"density": {"bar": "met", "least_change_taken_as_resolved": "10%"}, "Young's modulus": {"bar": "missed, with an error in a change of 20%, against a bar of 13% and 44% for predicting no change", "least_change_taken_as_resolved": "22%"}, "refractive index": {"bar": "missed, with an error in a change of 11%, against a bar of 3.5% and 22% for predicting no change", "least_change_taken_as_resolved": "13%"}, "mean bond length": {"bar": "missed, with an error in a change of 2.7% among films, against a bar of 2% and 22% for predicting no change", "least_change_taken_as_resolved": "4%"}, "mean coordination number": {"bar": "missed, with an error in a change of 13% (15% among films), against a bar of 10% and 69% for predicting no change", "least_change_taken_as_resolved": "17%"}}, "failed": {"Tauc gap, between like materials": "an error in a change of 29%, against a bar of 9% and 24% for predicting no change"}}, "atoms_in_the_cell": {"Sb": 42, "Se": 35, "Te": 23}, "density_g_per_cm3": 5.479, "youngs_modulus_gpa": 20.789, "mean_coordination": 2.6, "mean_bond_length_angstrom": 2.751, "formation_energy_ev_per_atom": -0.1, "refractive_index": 4.027, "tauc_gap_ev": 1.025, "bulk_modulus_gpa": 19.371, "shear_modulus_gpa": 7.868, "hse06_gap_between_levels_at_gamma_ev": 0.524, "failures": ["It gave no response to a field. Its gap in r²SCAN is under 0.25 eV, which is too narrow for a finite field."], "structure_from_the_learned_potential": {"cubic_cell_side_angstrom": 14.654, "positions_angstrom": {"Sb": [[8.267, 4.351, 14.298], [11.666, 13.786, 7.397], [1.252, 9.765, 5.84], [9.289, 0.931, 12.182], [5.436, 2.152, 11.823], [3.868, 11.821, 3.061], [5.207, 10.055, 6.61], [12.334, 7.783, 2.762], [3.149, 12.562, 13.633], [3.844, 7.113, 11.339], [0.207, 0.419, 11.98], [9.435, 13.356, 1.08], [5.868, 5.14, 8.67], [12.102, 4.211, 6.475], [9.498, 10.935, 8.998], [3.643, 9.198, 4.311], [1.126, 3.291, 14.586], [1.438, 7.35, 1.253], [8.091, 7.087, 11.186], [6.573, 13.824, 9.429], [6.921, 6.325, 4.17], [13.105, 11.565, 3.979], [12.543, 11.461, 12.783], [2.646, 13.045, 6.943], [1.241, 14.245, 1.906], [12.207, 3.091, 13.589], [9.67, 9.091, 5.679], [0.921, 6.943, 6.257], [14.631, 4.411, 9.259], [4.246, 4.41, 1.886], [8.93, 2.25, 8.122], [9.288, 8.227, 14.571], [14.318, 11.953, 9.167], [5.877, 0.887, 5.419], [3.52, 3.978, 5.756], [9.348, 3.382, 3.974], [4.685, 9.25, 14.504], [2.956, 1.688, 8.568], [12.3, 0.358, 2.386], [12.275, 7.912, 8.797], [5.333, 0.058, 0.909], [13.088, 7.182, 13.218]], "Se": [[7.367, 8.885, 4.424], [8.437, 0.756, 6.057], [2.488, 10.88, 0.943], [11.819, 8.939, 0.225], [12.51, 13.046, 10.708], [13.486, 0.835, 14.214], [2.905, 5.254, 14.367], [5.762, 3.396, 4.517], [10.91, 10.13, 3.424], [3.863, 4.724, 10.269], [5.303, 6.818, 2.155], [14.236, 14.147, 7.716], [0.809, 12.552, 12.498], [6.372, 11.233, 0.073], [11.937, 3.272, 3.959], [8.854, 11.413, 6.474], [6.95, 11.273, 9.731], [14.528, 1.199, 3.377], [9.139, 14.489, 9.646], [6.194, 14.272, 11.993], [10.127, 5.927, 13.224], [9.478, 8.28, 8.615], [5.819, 2.46, 14.439], [12.662, 9.258, 11.279], [13.201, 12.62, 1.572], [0.049, 3.607, 6.79], [3.164, 13.884, 9.425], [14.585, 4.055, 12.435], [11.519, 2.017, 11.345], [2.609, 0.962, 6.118], [1.59, 12.674, 3.981], [5.533, 2.235, 8.319], [5.095, 12.656, 6.023], [14.544, 9.134, 2.926], [11.5, 1.814, 7.827]], "Te": [[3.475, 1.202, 2.648], [13.816, 5.656, 1.195], [5.861, 8.039, 9.549], [12.715, 7.097, 5.847], [9.882, 12.698, 13.026], [7.946, 3.513, 11.39], [1.931, 4.752, 3.573], [12.553, 10.715, 7.34], [0.769, 7.182, 9.082], [7.245, 14.636, 2.948], [9.237, 5.799, 2.437], [11.069, 13.613, 4.583], [2.845, 10.128, 8.272], [9.743, 2.075, 0.459], [6.01, 6.697, 13.211], [9.024, 4.882, 6.404], [8.389, 10.823, 1.693], [11.872, 5.155, 9.646], [4.493, 6.531, 6.534], [8.65, 9.62, 12.205], [4.162, 10.453, 12.002], [0.831, 8.61, 13.45], [2.628, 1.265, 13.179]]}}, "structure_relaxed_by_dft": {"cubic_cell_side_angstrom": 14.853, "positions_angstrom": {"Sb": [[8.416, 4.373, 14.39], [11.712, 14.001, 7.345], [1.29, 9.765, 6.009], [9.512, 0.92, 12.414], [5.53, 2.122, 12.132], [4.083, 11.55, 3.161], [5.304, 10.192, 6.903], [12.557, 7.724, 2.675], [3.086, 13.014, 13.679], [3.772, 7.051, 11.629], [0.333, 0.834, 12.292], [9.665, 13.638, 0.992], [5.645, 4.94, 9.088], [12.3, 4.303, 6.512], [9.673, 11.12, 9.088], [3.767, 9.088, 4.651], [1.172, 3.524, 0.134], [1.318, 7.726, 1.124], [7.957, 7.23, 11.356], [6.707, 14.005, 9.621], [7.164, 6.449, 4.134], [13.088, 11.653, 3.995], [12.893, 11.824, 12.913], [2.77, 13.122, 7.057], [1.366, 14.272, 2.097], [12.457, 3.291, 13.559], [9.828, 9.273, 5.824], [0.864, 6.905, 6.355], [14.652, 4.528, 9.469], [4.426, 4.795, 1.801], [9.026, 2.133, 8.187], [9.343, 8.352, 0.045], [14.413, 12.138, 9.121], [5.903, 0.893, 5.161], [3.731, 3.942, 5.661], [9.588, 3.356, 4.064], [5.266, 9.789, 14.527], [2.935, 1.52, 8.81], [12.527, 0.261, 2.445], [12.247, 7.92, 8.946], [5.343, 0.088, 0.983], [13.028, 7.705, 13.127]], "Se": [[7.514, 9.0, 4.607], [8.416, 0.671, 6.146], [2.992, 10.452, 1.009], [11.831, 9.263, 0.096], [12.74, 13.309, 10.721], [13.849, 1.23, 14.559], [2.908, 5.551, 14.617], [5.992, 3.443, 4.434], [10.999, 10.152, 3.429], [3.462, 4.712, 10.459], [5.592, 7.115, 2.096], [14.298, 14.128, 7.406], [0.788, 13.007, 12.571], [6.556, 11.99, 0.244], [12.172, 3.246, 4.029], [8.972, 11.596, 6.579], [7.107, 11.482, 9.916], [14.766, 0.858, 3.678], [9.279, 14.724, 9.807], [6.364, 14.487, 12.193], [10.09, 6.177, 13.347], [9.409, 8.53, 8.768], [6.051, 2.405, 14.704], [12.53, 9.553, 11.268], [13.471, 12.763, 1.615], [0.084, 3.686, 7.06], [3.324, 13.896, 9.538], [0.262, 3.945, 12.577], [11.772, 1.878, 11.479], [2.495, 0.845, 6.383], [1.802, 12.489, 3.985], [5.462, 2.3, 8.468], [5.238, 12.747, 6.226], [14.65, 9.277, 2.903], [11.611, 1.712, 7.802]], "Te": [[3.525, 1.198, 2.838], [13.961, 5.801, 1.01], [5.646, 8.133, 9.805], [12.917, 7.079, 5.697], [10.263, 12.933, 13.205], [8.097, 3.48, 11.59], [2.202, 5.07, 3.567], [12.656, 10.6, 7.522], [0.482, 7.337, 9.143], [7.411, 0.058, 2.884], [9.411, 5.749, 2.447], [11.059, 13.745, 4.529], [2.851, 10.176, 8.417], [10.161, 2.254, 0.355], [5.973, 6.356, 13.248], [9.275, 4.939, 6.42], [8.553, 11.131, 1.701], [11.854, 5.082, 9.731], [4.618, 6.338, 6.827], [8.321, 9.715, 12.63], [4.099, 10.814, 12.182], [0.627, 9.015, 13.555], [2.75, 1.305, 13.652]]}}, "run_times": ["melt and quench on a learned NEP in LAMMPS, and an anneal on PET-MAD-S 1.6, 6 runs (100 atoms): 637 to 889 s each on 4 vCPUs (Intel Xeon).", "r²SCAN+rVV10 relaxation in VASP, 6 runs (100 atoms): 502 to 2,021 s each on 16 vCPUs (AMD EPYC, Intel Xeon).", "r²SCAN response to a field in VASP, with no result, 2 runs: 144 to 7,591 s each on 16 vCPUs (AMD EPYC, Intel Xeon).", "r²SCAN+rVV10 elastic constants in VASP, 6 runs (100 atoms): 775 to 3,071 s each on 16 vCPUs (AMD EPYC, Intel Xeon).", "HSE06 levels in VASP, 4 runs (100 atoms): 216 to 308 s each on 16 vCPUs (AMD EPYC, Intel Xeon).", "r²SCAN optical spectrum in VASP, 4 runs (100 atoms): 512 to 802 s each on 16 vCPUs (AMD EPYC, Intel Xeon).", "r²SCAN response to a field in VASP, 2 runs (100 atoms): 2,462 to 5,602 s each on 16 vCPUs (Intel Xeon).", "r²SCAN+rVV10 force constants in VASP, 2 runs (100 atoms): 601 to 755 s each on 16 vCPUs (AMD EPYC, Intel Xeon)."]}